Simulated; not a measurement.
{"formula": "Ca2PdIn3", "space_group": "P6_3/mmc", "property": "orbital make-up of the electronic states", "method": {"name": "r²SCAN, with Löwdin's projections of the states", "program": "our DFT code", "known_error": "In our tests on 61 crystals, our DFT code and VASP agreed within 0.05 eV on a centre and 1 point on a share nine times in ten, but another choice of orbitals often changes a share by 10 to 60% of itself, and typically moves a centre by 0.1 eV, or by 0.3 for an early metal's d and 0.7 for a metal's p."}, "notes": ["Our DFT code projects the states on free atoms' orbitals, made orthogonal by Löwdin's method, and our own script averages over energy, so counts and shares are approximate.", "A shell's centre is the mean energy of the middle 80% of its filled states, over all its element's atoms, and its marks are the means around their 10% and 90% points. Its count includes its share of the bonds, so a formally empty shell has one too.", "Energies are from the Fermi level, and states are counted down to −12 eV, or −17 for In 5s and In 5p. A shell may have gaps between its marks, so its centre is a mean and needn't be a level. Weight in a distant band can pull a mark far out, and the centre too.", "Densities of states are of both spins, and are converged to about 5%, except beside narrow peaks and in dips. Those at the Fermi level are averaged over about 0.1 eV, so beside a steep edge they take in its tail.", "The rest of the states lies in shells that aren't named, such as most elements' outer s, or in no orbital, as between the atoms. Most metals' empty p shells aren't projected on, so their neighbours' counts and shares take in part of that weight.", "The empty d shell of Ca is projected on for the shares, and not for the counts.", "The d shell of Ca is wide enough to take in part of the neighbours' states, so its weight at the Fermi level can be too high.", "These states are calculated without spin–orbit coupling, which would split In 5p."], "values": {"filled_shells": {"Pd 4d": {"electrons_per_atom": 9.4, "centre_eV": -2.98, "lower_mark_eV": -3.9, "upper_mark_eV": -2.1}, "In 5s": {"electrons_per_atom": 1.2, "centre_eV": -5.75, "lower_mark_eV": -8.4, "upper_mark_eV": -1.8}, "In 5p": {"electrons_per_atom": 2.6, "centre_eV": -2.6, "lower_mark_eV": -6.6, "upper_mark_eV": -0.5}}, "states_at_the_fermi_level_per_eV_per_atom": 0.34, "mean_states_per_eV_per_atom_in_ranges_from_the_fermi_level": {"−1.5 to 0 eV": 0.47, "−0.3 to 0 eV": 0.4, "0 to 0.3 eV": 0.36, "0 to 1.5 eV": 0.47}, "shares_at_the_fermi_level_percent": {"In 5p": 48, "Ca 3d": 27, "Pd 4d": 9, "In 5s": 9, "the rest": 7}, "states_at_the_fermi_level_per_eV_per_atom_of_its_element": {"Ca 3d": 0.28, "Pd 4d": 0.18, "In 5s": 0.059, "In 5p": 0.33}}, "structure": {"cell": {"a": 5.984, "c": 9.233}, "sites": [["Ca", "4f", "1/3", "2/3", 0.0569], ["Pd", "2a", 0, 0, 0], ["In", "6h", 0.8349, 0.6698, 0.25]], "relaxed_in": "r²SCAN", "starting_structure": "a calculated one from the Alexandria database"}, "ground_state": {"method": "r²SCAN", "program": "our DFT code", "energy_above_hull_meV_per_atom": 59, "magnetic_order": "none"}, "notes_on_the_results": {"notes": ["Within 1.5 eV of the Fermi level the density of states, per eV and atom and averaged over about 0.1 eV, is highest (0.67) at +1.20 eV. Within 1.5 eV of the Fermi level it is lowest (0.33) at +0.40 eV."]}, "run_times": {"this_property": ["Our DFT code, r²SCAN single point with density of states, 2 runs (12 atoms, 196 k-points, 1,183-point k-mesh for the density of states): 16 to 17 s each on 16 vCPUs (AMD EPYC).", "Of these, the runs added for the analysis of the shells (methods run: r²SCAN) used 4.5 vCPU-minutes.", "Of these, the runs added for the analysis of the Fermi level (methods run: r²SCAN) used 4.3 vCPU-minutes.", "A calculation may also rest on runs that weren't added for it."]}}